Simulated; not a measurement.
{"formula": "HoS", "space_group": "Fm-3m", "property": "plasma frequency and Fermi velocity", "method": {"name": "r²SCAN", "program": "Our DFT code and BoltzTraP2 26.3.1", "known_error": "In our tests on 28 metals, its plasma frequencies missed the measured ones by 13% in the median and were mostly too high, most of all in the magnets Fe and FeSn, at 1.7 and 2.6 times the measured."}, "notes": ["BoltzTraP2 interpolated the bands from 165 irreducible k-points. The sums over the Fermi surface are at 300 K, without spin–orbit coupling. The plasma frequency is Drude's, unscreened. All electrons are taken to have one mean free path λ, which isn't calculated. Correlations that make electrons heavier are left out.", "The remaining notes are on the crystal's structure and ground state.", "Ho is calculated as trivalent, with its 4f electrons held in the core, so their moment and levels are left out. Its PAW file is pslibrary's, regenerated with an added f projector that was set by agreement with VASP."], "values": {"plasma_frequency_eV": 7.22, "rms_fermi_velocity_1e5_m_per_s": 9.82, "resistivity_times_mean_free_path_1e-16_ohm_m2": 9.75}, "structure": {"cell": {"a": 5.47}, "sites": [["Ho", "4a", 0, 0, 0], ["S", "4b", 0.5, 0.5, 0.5]], "relaxed_in": "r²SCAN", "starting_structure": "a measured one from the Crystallography Open Database"}, "ground_state": {"method": "r²SCAN", "program": "our DFT code", "energy_above_hull_meV_per_atom": 0, "magnetic_order_without_4f_moments": "none"}, "run_times": {"this_property": ["Our DFT code, r²SCAN single point with band energies, 3 runs (2 atoms, 10×10×10 k-mesh): from 4 s (bands at 72 k-points) to 4 s (bands at 320 k-points) on 4 vCPUs (AMD EPYC), summing to 12 s.", "BoltzTraP2, band interpolation and Boltzmann transport, 2 runs (2 atoms, 3 bands): 9 s (165 irreducible k-points) and 11 s (72 irreducible k-points) on 4 vCPUs (Intel Xeon).", "Together these used 2.1 vCPU-minutes."]}}